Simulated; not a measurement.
{"formula": "La2Y3Au2", "space_group": "C2/m", "property": "electric field gradients and quadrupole couplings", "method": {"name": "r²SCAN", "program": "dft", "known_error": "These runs use the DFT code's usual PAW data, as the ground state did."}, "notes": ["The gradients are for atoms at rest. Vzz is the tensor's principal value of largest size. A coupling is the size of eQVzz/h, for the isotope's tabulated quadrupole moment Q (Stone, IAEA, INDC(NDS)-0833, 2021). A site's number counts its element's sites in the structure's order.", "Spin–orbit coupling is left out, which can move the gradients at and beside Au. In our tests it moved some heavy elements' by next to nothing, and Bi's in Bi₂Se₃ by over half.", "The gradients are those of the magnetic state, whose order, uneven filling of the orbitals or slight distortion can give a site a gradient or an asymmetry that the structure's symmetry forbids. Where it makes a site's atoms differ, the largest is given. An NQR line leaves out the hyperfine field of that order, which would split it.", "The remaining notes are on the crystal's structure and ground state.", "r²SCAN can give a metal moments that are too large, or that the real one lacks, and can choose the wrong order."], "caution": "Some of these results are doubtful; see the notes after them.", "structure": {"cell": {"a": 12.916, "b": 3.823, "c": 9.479, "beta": 116.95}, "sites": [["La", "4i", 0.3415, 0, 0.1878], ["Y", "2a", 0, 0, 0], ["Y", "4i", 0.1151, 0, 0.4435], ["Au", "4i", 0.3397, 0, 0.7623]], "relaxed_in": "r²SCAN", "starting_structure": "a calculated one from the Alexandria database"}, "values": {"sites": {"La": {"Vzz_1e21_V_per_m2": -9.96, "asymmetry": 0.37, "isotope": "139La", "quadrupole_coupling_size_MHz": 49.6, "highest_NQR_line_MHz": 10.5}, "Y1": {"Vzz_1e21_V_per_m2": 6.66, "asymmetry": 0.5}, "Y2": {"Vzz_1e21_V_per_m2": -1.21, "asymmetry": 0.71}, "Au": {"Vzz_1e21_V_per_m2": 24.4, "asymmetry": 0.53, "Vzz_axis": "along b", "isotope": "197Au", "quadrupole_coupling_size_MHz": 323, "highest_NQR_line_MHz": 169}}}, "ground_state": {"method": "r²SCAN", "program": "dft", "energy_above_hull_meV_per_atom": null, "magnetic_order": "antiferromagnetic"}, "notes_on_the_results": {"notes": ["By Löwdin's projections in the DFT code, Au's d orbitals hold 9.54 electrons, and dxy + dx²−y² − (dxz + dyz)/2 − dz² is −0.01, with z along the axis of Vzz. These counts move charge from anions to cations, so they compare only between sites with like neighbours, and to about 0.03 electron. A positive imbalance makes Vzz more positive, but uneven p orbitals, which aren't counted, often outweigh it.", "The gradient at Au is less sure than the known error says. Those of linear gold(I) were 11 to 38% too small, and those of square-planar gold(III) up to 1.9 mm/s off, most of all where the measured one is near zero.", "At La, Y1 and Y2, a coarser mesh of k-points may change the gradient by up to a quarter, or by 0.04 × 10²¹ V/m² where it is small.", "The remaining notes are on the crystal's structure and ground state.", "We don't give the energy above the hull, which is in doubt."]}, "run_times": {"this_property": ["r²SCAN single point with electric field gradients (14 atoms, 432 k-points, spin-polarised): 2.5 min on 16 vCPUs (AMD EPYC).", "r²SCAN single point with electric field gradients on a coarser k-mesh as a check (14 atoms, 240 k-points, spin-polarised): 2.2 min on 16 vCPUs (Intel Xeon).", "r²SCAN single point, 2 runs (14 atoms, 270 k-points, spin-polarised): 2.1 to 4.2 min each on 16 vCPUs (AMD EPYC).", "Together these used 2.9 vCPU-hours."]}}